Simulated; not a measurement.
{"formula": "Na3HgF6", "space_group": "R3", "property": "orbital make-up of the electronic states", "method": {"name": "r²SCAN, with Löwdin's projections of the states", "program": "our DFT code", "known_error": "In our tests on 61 crystals, our DFT code and VASP agreed within 0.05 eV on a centre and 1 point on a share nine times in ten, but another choice of orbitals often changes a share by 10 to 60% of itself, and typically moves a centre by 0.1 eV, or by 0.3 for an early metal's d and 0.7 for a metal's p."}, "notes": ["Our DFT code projects the states on free atoms' orbitals, made orthogonal by Löwdin's method, and our own script averages over energy, so counts and shares are approximate.", "A shell's centre is the mean energy of the middle 80% of its filled states, over all its element's atoms, and its marks are the means around their 10% and 90% points. Its count includes its share of the bonds, so a formally empty shell has one too.", "What a shell has below the lowest energy that is counted, as in the 2s bands of N, O and F, is left out, so its count can be short.", "Energies are from the Fermi level, and states are counted down to −12 eV, or −17 for Hg 5d. A shell may have gaps between its marks, so its centre is a mean and needn't be a level. Weight in a distant band can pull a mark far out, and the centre too.", "Densities of states are of both spins, and are converged to about 5%, except beside narrow peaks and in dips. Those at the Fermi level are averaged over about 0.1 eV, so beside a steep edge they take in its tail.", "The rest of the states lies in shells that aren't named, such as most elements' outer s, or in no orbital, as between the atoms. Most metals' empty p shells aren't projected on, so their neighbours' counts and shares take in part of that weight.", "These states are calculated without spin–orbit coupling, which would split Hg 5d.", "The remaining notes are on the crystal's structure and ground state.", "Without a U, r²SCAN can turn an insulating oxide or halide with moments into a metal.", "r²SCAN can give a metal moments that are too large, or that the real one lacks, and can choose the wrong order."], "caution": "The crystal's structure or ground state is in some doubt; see the notes after the results.", "values": {"filled_shells": {"Hg 5d": {"electrons_per_atom": 9.6, "centre_eV": -4.96, "lower_mark_eV": -6.0, "upper_mark_eV": -1.3}, "F 2p": {"electrons_per_atom": 5.7, "centre_eV": -2.25, "lower_mark_eV": -4.2, "upper_mark_eV": -1.4}}, "states_at_the_fermi_level_per_eV_per_atom": 0.87, "mean_states_per_eV_per_atom_in_ranges_from_the_fermi_level": {"−1.5 to 0 eV": 0.22, "−0.3 to 0 eV": 0.35, "0 to 0.3 eV": 0.32, "0 to 1.5 eV": 0.063}, "shares_at_the_fermi_level_percent": {"F 2p": 69, "Hg 5d": 29, "the rest": 2}, "states_at_the_fermi_level_per_eV_per_atom_of_its_element": {"Hg 5d": 2.53, "F 2p": 1.01}}, "structure": {"cell": {"a": 5.732, "c": 15.038}, "sites": [["Na", "3a", 0, 0, 0], ["Na", "3a", 0, 0, 0.2091], ["Na", "3a", 0, 0, 0.4953], ["Hg", "3a", 0, 0, 0.7031], ["F", "9b", 0.0422, 0.3527, 0.7723], ["F", "9b", 0.0454, 0.6734, 0.2745]], "relaxed_in": "r²SCAN", "starting_structure": "a calculated one from the Alexandria database"}, "ground_state": {"method": "r²SCAN", "program": "our DFT code", "energy_above_hull_meV_per_atom": 49, "magnetic_order": "ferromagnetic"}, "notes_on_the_results": {"notes": ["Within 1.5 eV of the Fermi level the density of states, per eV and atom and averaged over about 0.1 eV, is highest (0.92) at −0.65 eV. It stays above half of that from −0.78 to −0.58 eV. Within 1.5 eV of the Fermi level it is lowest (0.000) at the upper end of that range.", "The remaining notes are on the crystal's structure and ground state.", "The Hg ions lie on a symmetry axis and, by a rough count from the net moment, may have their d level partly filled. Uniform strains that split it led to no clearly lower state, but no run started from a Jahn–Teller distortion that alternates from ion to ion. So r²SCAN could have missed a gap that needs such a distortion, or an order of the orbitals or charges."]}, "run_times": {"this_property": ["Our DFT code, r²SCAN single point with density of states (10 atoms, 8×8×8 k-mesh, 14×14×14 k-mesh for the density of states, spin-polarised): 1.9 min on 16 vCPUs (Intel Xeon)."]}}